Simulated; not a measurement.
{"material": "amorphous Ho₂O₃ on 4H-SiC", "family": "amorphous insulators on GaN and silicon carbide", "design": {"channel": "4H-SiC", "host": "Ho", "guest": null, "share": 0.5, "nitrogen": 0}, "what": "one cell of amorphous Ho₂O₃", "formula": "Ho38O57", "method": "Quenched from the melt with the learned potential PET-MAD, which also gave the vibrations, and relaxed with its cell in r²SCAN (our DFT code). The gap with vibrations is from one snapshot, so its difference from the gap at rest is noisy. A gap is at Γ. It passes over one filled level for every 20 anions, and up to as many empty ones that are spread over fewer than ten atoms. The optical permittivity is from r²SCAN in VASP.", "check_against_measurements": {"summary": "Barriers for holes were compared with 18 photoemission values from three groups, mostly of simple oxides on GaN. A change of insulator within one group's values was 0.63 eV off, against 1.03 eV for predicting no change, but among the metal oxides alone it was hardly better than predicting no change. Barriers for electrons failed the same check (1.6 eV off, no better than no change), and oxynitrides, the interface's own dipole and the other properties are unchecked.", "properties": {"barrier for holes": {"bar": "missed, with an error in a change of 0.63 eV, where 0.5 was allowed and predicting no change gives 1.03", "least_change_taken_as_resolved": "0.65 eV"}}, "failed": {"barrier for electrons": "an error in a change of 1.63 eV, against a bar of 0.50 and 1.60 for predicting no change"}}, "known_limit": "Against 12 measured cases on GaN and SiC, ten of this method's conduction edges were within about 0.8 eV, as often high as low. MgO's was about 3 eV too low, and that of an oxide of Al and Ti 1.5 eV too high. So a change in the barrier for electrons between insulators was no better than predicting none. Where our DFT code holds a lanthanide's 4f shell in the core, it uses pslibrary's PAW files with an added f projector. That projector was set by agreement with VASP, so a repeat in VASP isn't wholly independent.", "caveats": ["The learned potential treated Ho as Y. DFT has Ho with its 4f shell in the core, so the edges leave out any 4f levels.", "By our own rule, a cell is partly crystallised if its cations' strongest Bragg peak is over half a perfect crystal's. Glassy ones have 0.15 to 0.4 of it, and some lie between.", "The hybrid's gaps of these glasses can miss those of real films by about 2 eV either way. Silica's is 9.9 eV against a measured 8.9 (Afanas'ev and Stesmans, 2000), and MgO's barriers on GaN are 2.3 eV for holes and 0.1 for electrons, against a measured 1.2 and 2.8 (Supardan and colleagues, 2019)."], "quench_ps": 13.8, "partly_crystallised": false, "density_g_cm3": 8.406, "optical_permittivity_zz": 3.802, "gap_ev": {"r2scan": 3.562, "hse06": 4.552, "dielectric_dependent_pbe0": 5.403, "dielectric_dependent_pbe0_with_vibrations": 5.222}, "cations": {"Ho": {"anions_around": 6.079, "median_bond_angstrom": 2.263}}, "largest_force_left_ev_angstrom": 0.026, "structure_from_learned_potential": {"lattice_angstrom": [[11.299, 0.0, 0.0], [0.0, 11.299, 0.0], [0.0, 0.0, 11.299]], "sites_fractional": [["O", 0.2911, 0.9248, 0.9215], ["Ho", 0.8779, 0.5409, 0.2663], ["O", 0.1501, 0.1351, 0.2213], ["O", 0.6521, 0.2077, 0.0698], ["Ho", 0.2892, 0.2165, 0.1077], ["O", 0.1057, 0.6519, 0.1728], ["O", 0.4536, 0.4636, 0.8646], ["O", 0.7146, 0.4561, 0.1153], ["O", 0.4145, 0.2244, 0.9584], ["O", 0.5103, 0.4064, 0.3801], ["O", 0.9165, 0.8756, 0.45], ["O", 0.7513, 0.0093, 0.8075], ["O", 0.1311, 0.9018, 0.1864], ["Ho", 0.0147, 0.3362, 0.0078], ["Ho", 0.7733, 0.278, 0.2065], ["Ho", 0.5708, 0.3653, 0.9939], ["O", 0.5781, 0.9082, 0.0126], ["Ho", 0.3573, 0.3546, 0.4681], ["O", 0.1816, 0.66, 0.6234], ["O", 0.0393, 0.9287, 0.9451], ["Ho", 0.073, 0.8781, 0.5684], ["Ho", 0.4566, 0.6156, 0.9918], ["Ho", 0.802, 0.0121, 0.3743], ["Ho", 0.5416, 0.5687, 0.7032], ["O", 0.2371, 0.925, 0.6761], ["Ho", 0.9063, 0.8964, 0.8138], ["O", 0.0066, 0.028, 0.7021], ["O", 0.2711, 0.18, 0.7187], ["O", 0.4578, 0.6943, 0.3317], ["O", 0.9509, 0.5033, 0.6534], ["Ho", 0.3171, 0.7743, 0.7555], ["Ho", 0.7719, 0.1615, 0.9271], ["O", 0.9689, 0.6167, 0.4151], ["Ho", 0.424, 0.2965, 0.7619], ["O", 0.145, 0.0556, 0.4936], ["O", 0.11, 0.3271, 0.4938], ["Ho", 0.7922, 0.594, 0.9916], ["Ho", 0.0932, 0.5189, 0.5182], ["O", 0.8982, 0.1865, 0.0777], ["O", 0.5031, 0.9966, 0.7623], ["O", 0.7532, 0.4245, 0.3455], ["O", 0.6365, 0.2604, 0.8163], ["Ho", 0.4496, 0.031, 0.9539], ["Ho", 0.175, 0.7888, 0.034], ["O", 0.958, 0.5157, 0.926], ["O", 0.3957, 0.0323, 0.1726], ["Ho", 0.8029, 0.3941, 0.7444], ["Ho", 0.2333, 0.9954, 0.3281], ["Ho", 0.3371, 0.0645, 0.5806], ["O", 0.7973, 0.2356, 0.6072], ["O", 0.499, 0.2079, 0.5836], ["Ho", 0.7353, 0.8419, 0.1198], ["O", 0.6777, 0.7481, 0.6508], ["Ho", 0.0722, 0.28, 0.3085], ["Ho", 0.5157, 0.0776, 0.3404], ["O", 0.8806, 0.9447, 0.203], ["Ho", 0.8158, 0.6481, 0.5569], ["O", 0.6852, 0.5119, 0.8583], ["Ho", 0.5881, 0.5487, 0.2714], ["Ho", 0.6263, 0.845, 0.8181], ["O", 0.3461, 0.169, 0.393], ["O", 0.6277, 0.914, 0.2772], ["Ho", 0.6621, 0.3341, 0.4813], ["O", 0.4049, 0.9258, 0.4216], ["Ho", 0.1654, 0.0524, 0.8265], ["Ho", 0.0055, 0.7882, 0.2862], ["Ho", 0.647, 0.1046, 0.664], ["Ho", 0.5818, 0.8058, 0.4751], ["Ho", 0.4675, 0.8328, 0.1904], ["O", 0.253, 0.5208, 0.3955], ["O", 0.166, 0.817, 0.4073], ["O", 0.5963, 0.6888, 0.1134], ["O", 0.4105, 0.4383, 0.6292], ["Ho", 0.261, 0.544, 0.2013], ["O", 0.9525, 0.3809, 0.1964], ["O", 0.7858, 0.7838, 0.9269], ["Ho", 0.0499, 0.6139, 0.783], ["O", 0.8555, 0.6943, 0.1596], ["O", 0.204, 0.6751, 0.8793], ["O", 0.9081, 0.2759, 0.8553], ["O", 0.4392, 0.7207, 0.5987], ["Ho", 0.0238, 0.0423, 0.1056], ["O", 0.4864, 0.7163, 0.8334], ["O", 0.4459, 0.4719, 0.1268], ["O", 0.93, 0.1673, 0.3815], ["O", 0.3373, 0.7129, 0.1053], ["Ho", 0.3124, 0.704, 0.4609], ["O", 0.1891, 0.3707, 0.1555], ["O", 0.6956, 0.4882, 0.6046], ["Ho", 0.9961, 0.1779, 0.5664], ["O", 0.9562, 0.7577, 0.6951], ["O", 0.7045, 0.6692, 0.3977], ["O", 0.6772, 0.1798, 0.3445], ["O", 0.6503, 0.9899, 0.5071], ["O", 0.1422, 0.1776, 0.9824]]}, "structure_after_r2scan": {"lattice_angstrom": [[11.463, -0.121, 0.393], [-0.121, 11.056, 0.22], [0.393, 0.22, 11.21]], "sites_fractional": [["O", 0.3006, 0.9381, 0.9246], ["Ho", 0.9487, 0.5152, 0.2324], ["O", 0.1515, 0.1355, 0.2172], ["O", 0.6012, 0.1854, 0.1053], ["Ho", 0.2328, 0.2695, 0.0968], ["O", 0.0958, 0.6504, 0.1619], ["O", 0.4688, 0.453, 0.8637], ["O", 0.6339, 0.4571, 0.0911], ["O", 0.3649, 0.2063, 0.9699], ["O", 0.5534, 0.4139, 0.3553], ["O", 0.9275, 0.8627, 0.4621], ["O", 0.7717, 0.0093, 0.7835], ["O", 0.1345, 0.9045, 0.1832], ["Ho", 0.9663, 0.3177, 0.9574], ["Ho", 0.7378, 0.3024, 0.184], ["Ho", 0.5128, 0.3275, 0.0075], ["O", 0.6363, 0.9523, 0.9981], ["Ho", 0.3979, 0.3712, 0.4488], ["O", 0.1804, 0.6188, 0.6151], ["O", 0.0516, 0.9373, 0.9539], ["Ho", 0.0865, 0.9049, 0.5641], ["Ho", 0.4807, 0.5934, 0.0128], ["Ho", 0.8036, 0.0059, 0.3822], ["Ho", 0.5528, 0.5774, 0.7052], ["O", 0.2505, 0.9309, 0.6661], ["Ho", 0.924, 0.9027, 0.8271], ["O", 0.032, 0.0366, 0.7124], ["O", 0.2834, 0.1863, 0.704], ["O", 0.4783, 0.6842, 0.3614], ["O", 0.9407, 0.5399, 0.6375], ["Ho", 0.3551, 0.8121, 0.7746], ["Ho", 0.7305, 0.1256, 0.9402], ["O", 0.9776, 0.6111, 0.3971], ["Ho", 0.4267, 0.2991, 0.7465], ["O", 0.1752, 0.0647, 0.4658], ["O", 0.0596, 0.313, 0.5499], ["Ho", 0.792, 0.5719, 0.9935], ["Ho", 0.0828, 0.5038, 0.5093], ["O", 0.8633, 0.1692, 0.0689], ["O", 0.5089, 0.9609, 0.7742], ["O", 0.7891, 0.4293, 0.3252], ["O", 0.5803, 0.2034, 0.8514], ["Ho", 0.4584, 0.0354, 0.9677], ["Ho", 0.1899, 0.7943, 0.0329], ["O", 0.9427, 0.5009, 0.8762], ["O", 0.4083, 0.9955, 0.1639], ["Ho", 0.8056, 0.4298, 0.732], ["Ho", 0.255, 0.987, 0.3008], ["Ho", 0.3463, 0.0763, 0.5504], ["O", 0.7596, 0.2494, 0.6231], ["O", 0.5049, 0.2103, 0.5782], ["Ho", 0.7493, 0.8365, 0.1254], ["O", 0.6796, 0.7497, 0.6549], ["Ho", 0.0915, 0.2193, 0.3846], ["Ho", 0.5326, 0.0907, 0.2883], ["O", 0.8918, 0.9283, 0.2143], ["Ho", 0.8357, 0.6857, 0.5478], ["O", 0.6944, 0.5411, 0.8399], ["Ho", 0.6506, 0.582, 0.2868], ["Ho", 0.6497, 0.8323, 0.8288], ["O", 0.3691, 0.1891, 0.3694], ["O", 0.6327, 0.9193, 0.2719], ["Ho", 0.6834, 0.3394, 0.4736], ["O", 0.4176, 0.9364, 0.4116], ["Ho", 0.1844, 0.0616, 0.8256], ["Ho", 0.0137, 0.7877, 0.299], ["Ho", 0.6323, 0.0949, 0.6697], ["Ho", 0.58, 0.8148, 0.4887], ["Ho", 0.4738, 0.8142, 0.2168], ["O", 0.2671, 0.5134, 0.403], ["O", 0.1815, 0.8127, 0.4064], ["O", 0.5988, 0.7011, 0.1228], ["O", 0.4349, 0.4464, 0.6157], ["Ho", 0.2444, 0.5452, 0.2146], ["O", 0.8762, 0.416, 0.0918], ["O", 0.8045, 0.7756, 0.9373], ["Ho", 0.0622, 0.6277, 0.7687], ["O", 0.8279, 0.6562, 0.172], ["O", 0.2018, 0.7065, 0.8651], ["O", 0.8672, 0.2545, 0.823], ["O", 0.4399, 0.7266, 0.6161], ["Ho", 0.0208, 0.0457, 0.1082], ["O", 0.4973, 0.7127, 0.8611], ["O", 0.3581, 0.4304, 0.1049], ["O", 0.9319, 0.1322, 0.4446], ["O", 0.3458, 0.7019, 0.1154], ["Ho", 0.3158, 0.6925, 0.4856], ["O", 0.1135, 0.3882, 0.2364], ["O", 0.6992, 0.498, 0.5896], ["Ho", 0.9338, 0.1823, 0.6364], ["O", 0.9774, 0.7813, 0.6966], ["O", 0.7188, 0.7107, 0.4053], ["O", 0.6976, 0.1784, 0.3391], ["O", 0.6658, 0.9849, 0.5209], ["O", 0.1142, 0.1993, 0.9719]]}, "run_times": ["r²SCAN and HSE06 on the channel's crystal in our DFT code (8 atoms): 8 s on 16 vCPUs (Intel Xeon).", "melt, quench and vibrations of the glass with PET-MAD, 6 runs (95 atoms): 888 to 1,069 s each on 4 vCPUs (Intel Xeon).", "r²SCAN relaxation of the glass in our DFT code, 6 runs (95 atoms): 86 to 418 s each on 16 vCPUs (AMD EPYC).", "levels of the glass in our DFT code, once with HSE06 and twice with dielectric-dependent PBE0, 6 runs (95 atoms): 182 to 625 s each on 16 vCPUs (AMD EPYC, Intel Xeon).", "melt and quench of the insulator on the channel with PET-MAD, 10 runs (270 atoms): 905 to 1,355 s each on 16 vCPUs (AMD EPYC, Intel Xeon).", "r²SCAN relaxation of the stack in our DFT code, 10 runs (366 atoms): 257 to 642 s each on 16 vCPUs (AMD EPYC, Intel Xeon)."]}